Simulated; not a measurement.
{"formula": "CsAuCl3", "space_group": "I4/mmm", "property": "the gap in a hybrid whose share of exact exchange follows the crystal's screening", "method": {"name": "a dielectric-dependent hybrid, starting from the crystal as relaxed in r²SCAN+rVV10", "program": "dft", "run_in": "DD-r²SCANH with spin–orbit coupling", "in_general": "DD-r²SCANH is r²SCAN with a share 1/ε∞ of exact exchange at every range. Elements beyond Ni bring spin–orbit coupling, except beside some lanthanides. Zero-point motion, narrowing wide gaps by up to 1 eV, is omitted. Allowing for both, over 39 solids (Riemelmoser et al., 2026, Nat. Commun. 17, 8323) its mean error was 0.1 eV for gaps under 4.5 eV and 0.4 above. HSE06 rivals it only below 2 eV. The DFT code gives the permittivity and the levels, and our own scripts find the band edges among them.", "caveats": ["This hybrid has no fitted number, but its authors chose r²SCAN as its base by agreement with measured band gaps, and this crystal may have been among those compared."]}, "caution": "Some of these results are doubtful; see the notes after them.", "values": {"band_gap_by_DD-r²SCANH_in_eV": 0.93, "excess_of_the_least_direct_gap_over_the_band_gap_by_DD-r²SCANH_in_eV": 0.04, "electronic_permittivity_by_r²SCAN": 9.74}, "structure": {"cell": {"a": 7.342, "c": 10.799}, "sites": [["Cs", "4d", 0, 0.5, 0.25], ["Au", "2a", 0, 0, 0], ["Au", "2b", 0, 0, 0.5], ["Cl", "4e", 0, 0, 0.2143], ["Cl", "8h", 0.2744, 0.2744, 0]], "relaxed_in": "r²SCAN+rVV10", "starting_structure": "a measured one from the Crystallography Open Database"}, "notes_on_the_results": {"notes": ["The DFT code calculated the crystal as relaxed in r²SCAN+rVV10, with no atom moved, in the dielectric-dependent hybrid DD-r²SCANH, which here is r²SCAN with 10.3% exact exchange at every range.", "That share is the inverse of the electronic permittivity, which by perturbation theory in r²SCAN is 9.74, the mean of the principal values 3.54, 12.84 and 12.84. One share is a rough description of screening that differs so much by direction.", "Band gap in DD-r²SCANH, with spin–orbit coupling: 0.93 eV, indirect, from a point near k = (0.4, 0, 0) to a point near k = (0.5, 0, 0). At their nearest, the two edges' k-points lie 0.09 Å⁻¹ apart. The least direct gap is 0.97 eV, at a point near k = (0.47, 0, 0). Without the coupling the band gap is 0.95 eV. The change that the coupling makes was found on a coarser k-mesh. Here k is in the reciprocal axes of the conventional cell."]}, "run_times": {"this_calculation": ["r²SCAN DFPT permittivity and Born charges with their ground state (10 atoms, 5×5×5 k-mesh, 14×14×14 k-mesh for the density and further k-points of its own for the field's response): 47 s on 16 vCPUs (AMD EPYC).", "r²SCAN-based global hybrid single point, 2 runs (10 atoms): 26 s (3×3×3 k-mesh) and 28 s (75 k-points) on 16 vCPUs.", "r²SCAN-based global hybrid single point with band energies, 2 runs (10 atoms): 52 s (3×3×3 k-mesh, bands at 4 k-points) and 77 s (75 k-points, bands at 3 k-points) on 16 vCPUs (Intel Xeon).", "r²SCAN+SOC single point with band energies (10 atoms, 75 k-points, with a search for the band edges over many further k-points): 12 s on 16 vCPUs (AMD EPYC).", "r²SCAN-based global hybrid+SOC single point (10 atoms, 3×3×3 k-mesh): 74 s on 16 vCPUs (AMD EPYC).", "r²SCAN-based global hybrid+SOC single point with band energies (10 atoms, 3×3×3 k-mesh, bands at 3 k-points): 1.9 min on 16 vCPUs (AMD EPYC).", "Together these used 1.9 vCPU-hours."]}}